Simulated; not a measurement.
{"formula": "Y3Ir2In3", "space_group": "P-62m", "property": "electron–phonon coupling and superconductivity", "method": {"name": "Harmonic phonons and their coupling to the electrons by linear response in r²SCAN, without spin–orbit coupling, and then the isotropic Eliashberg equations, with an assumed μ* of 0.13, the conventional value (arXiv:cond-mat/9604124), which we take at the phonons' root mean square energy", "program": "dft", "known_error": "In our tests on 39 superconductors it gave 0.3 to 5.5 times the measured transition temperature, and typically 1.3 times, on 20 its λ was typically 1.5 times the value inferred from experiment, and a few metals that hardly superconduct, or don't, got transitions of up to 12 K."}, "notes": ["The mesh of phonons stands for a supercell 11 Å wide. The electrons' smearing of 0.4 eV, with which the phonons were calculated, can hide a weak charge-density wave. For the sums over the Fermi surface, the phonons and their coupling were interpolated onto a much denser mesh.", "Spin–orbit coupling is left out, which may matter with Ir.", "Our own script gets the gap at 0 K, which is Δ and not 2Δ, from the isotropic transition by Mitrović's fit, the coherence length from that gap, and the penetration depth from λ and the plasma energy, as means over directions for a crystal without defects."], "caution": "Some of these results are doubtful; see the notes after them.", "structure": {"cell": {"a": 7.551, "c": 3.707}, "sites": [["Y", "3f", 0.4207, 0, 0], ["Ir", "2d", "1/3", "2/3", 0.5], ["In", "3g", 0.7636, 0, 0.5]], "relaxed_in": "r²SCAN", "starting_structure": "a calculated one from the Alexandria database"}, "values": {"electron_phonon_coupling_lambda": 0.65, "lambda_by_the_element_that_moves": {"Y": 0.16, "Ir": 0.19, "In": 0.29}, "three_lowest_branches_share_of_lambda_percent": 37, "most_strongly_coupled_share_of_the_zone_that_gives_half_of_lambda_percent": 37, "superconducting_temperature_K": 1.8, "superconducting_temperature_at_other_mu_star_K": {"0.10": 2.5, "0.16": 1.2}, "superconducting_temperature_anisotropic_K": 2.2, "superconducting_temperature_by_mcmillans_formula_K": 2.0, "superconducting_temperature_by_allen_and_dynes_formula_K": 2.1, "superconducting_gap_meV": 0.28, "gap_spread_percent": 79, "london_penetration_depth_nm": 65, "coherence_length_nm": 220, "sommerfeld_coefficient_with_phonon_enhancement_mJ_per_K2_per_mol_of_formula_units": 18, "states_of_both_spins_at_fermi_level_per_eV_per_atom": 0.58, "plasma_energy_eV": 3.9, "root_mean_square_fermi_speed_1e6_m_per_s": 0.48, "coupling_weighted_logarithmic_mean_phonon_energy_meV": 8.4, "coupling_weighted_root_mean_square_phonon_energy_meV": 11, "lambda_times_mean_square_phonon_energy_meV2": 79, "phonon_energy_below_which_half_of_lambda_lies_meV": 9.0, "highest_phonon_energy_meV": 24}, "ground_state": {"method": "r²SCAN", "program": "dft", "energy_above_hull_meV_per_atom": 48, "magnetic_order": "none"}, "notes_on_the_results": {"notes": ["The anisotropic transition temperature is from equations that let the gap vary over the Fermi surface, and follow the density of states away from the Fermi level. At a quarter of that temperature, the middle 90% of the states at the Fermi level have gaps of 0.21 to 0.45 meV, a spread of 79% of their mean.", "With an eighth of the points on the mesh for the Fermi surface, λ comes out within 1%, and the transition within 0.1 K. The full mesh's density of states is within 3% of the converged one. The phonons' own mesh wasn't refined. At q = (0, 0, 0.5) and q = (0.5, 0, 0.5) in the reciprocal axes of the cell that is given, where a distortion would double the primitive cell, the phonons are merely interpolated, so an instability there could be missed."]}, "run_times": {"this_property": ["r²SCAN single point, 2 runs (8 atoms): 8 s (54 k-points) and 26 s (637 k-points) on 4 vCPUs (Intel Xeon).", "r²SCAN relaxation (8 atoms, 250 k-points, 5 steps): 30 s on 4 vCPUs (Intel Xeon).", "r²SCAN relaxation (8 atoms, 637 k-points, 5 steps): 10 s on 16 vCPUs (Intel Xeon).", "r²SCAN DFPT electron–phonon coupling with its ground state, Boltzmann resistivity and Eliashberg equations (8 atoms, 324 k-points, 12-point q-mesh, 6,144-point fine k- and q-mesh): 11 min on 60 vCPUs (Intel Xeon).", "Together these used 11 vCPU-hours."]}}